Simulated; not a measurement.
{"material": "amorphous B₅₀Si₅₀ oxynitride with 30% N", "nominal_atomic_percent": {"B": 19.83, "N": 18.1, "O": 42.24, "Si": 19.83}, "how_its_cells_were_made": "The learned potential PET-MAD-S 1.6 cooled 6 melts of about 100 atoms (starting temperature 4100 to 4500 K) at 110 to 120 K/ps, with its pressure corrected to DFT's, to 45% of their starting temperature, and then to 300 K in a few ps. VASP, in r²SCAN+rVV10 without spin, then relaxed each glass's atoms and volume at 0 K. Springs kept the hot anions from pairing. So fast a quench leaves more disorder than a real glass has, and the composition may really crystallise or unmix.", "caution": "Some of these results are doubtful; see the notes after them.", "cell": "Number 3 of 6. One cell's values scatter about the glass's.", "atoms_in_the_cell": {"B": 20, "N": 18, "O": 41, "Si": 19}, "structure": {"method": "A learned potential's quench, last relaxed in r²SCAN+rVV10 by our DFT code.", "cubic_cell_side_angstrom": 11.057, "positions_angstrom": {"B": [[3.42, 1.71, 3.02], [2.4, 7.36, 10.12], [8.43, 0.18, 4.72], [3.87, 8.18, 3.75], [5.26, 1.36, 7.39], [3.72, 0.65, 1.0], [5.41, 3.33, 2.99], [1.61, 1.29, 6.41], [2.6, 7.74, 5.83], [6.28, 7.72, 0.5], [8.36, 1.22, 7.0], [8.45, 6.8, 3.72], [7.56, 9.17, 3.82], [10.95, 2.41, 8.05], [2.49, 0.76, 10.02], [9.02, 3.58, 7.5], [10.22, 1.52, 1.87], [1.81, 5.86, 9.17], [6.84, 10.75, 8.3], [6.08, 8.01, 3.76]], "N": [[0.64, 1.41, 7.51], [1.23, 6.49, 10.34], [2.95, 1.68, 1.67], [8.69, 9.94, 4.12], [1.85, 2.05, 10.32], [2.98, 8.64, 4.74], [0.33, 9.62, 3.99], [6.62, 7.09, 10.29], [4.25, 2.73, 3.68], [6.23, 9.42, 3.31], [1.42, 7.0, 1.96], [1.73, 10.89, 6.25], [1.78, 4.2, 0.57], [7.46, 7.74, 4.13], [1.32, 8.21, 6.28], [9.84, 7.26, 3.75], [2.81, 6.86, 8.81], [10.07, 3.27, 8.41]], "O": [[8.05, 5.62, 3.12], [4.01, 3.78, 9.97], [3.05, 0.79, 3.99], [4.63, 11.04, 1.75], [8.97, 2.04, 2.0], [5.6, 0.14, 7.9], [1.65, 9.77, 1.6], [2.09, 10.92, 9.08], [6.53, 4.43, 9.37], [2.99, 8.17, 11.02], [6.36, 2.54, 2.41], [7.67, 1.1, 4.08], [2.4, 2.29, 5.95], [3.74, 8.43, 2.41], [4.62, 5.07, 7.75], [0.06, 9.56, 8.19], [7.18, 0.17, 1.58], [9.81, 8.63, 6.14], [0.22, 2.36, 1.71], [10.48, 5.8, 1.36], [7.91, 0.54, 8.11], [1.79, 4.53, 8.83], [3.55, 0.32, 10.75], [6.97, 9.51, 8.85], [8.83, 5.66, 9.7], [4.87, 1.39, 6.07], [8.29, 2.58, 6.89], [6.04, 9.06, 0.58], [6.25, 6.97, 1.67], [3.38, 6.72, 6.26], [8.87, 0.43, 5.99], [10.37, 8.65, 1.66], [7.84, 7.24, 7.89], [5.27, 2.49, 8.13], [5.26, 7.67, 7.96], [10.47, 6.88, 7.96], [10.45, 0.18, 1.9], [8.75, 4.89, 7.17], [5.56, 4.68, 2.81], [4.94, 7.4, 4.12], [7.33, 4.85, 0.72]], "Si": [[7.33, 5.49, 10.3], [1.04, 10.8, 7.86], [2.39, 3.66, 10.07], [7.54, 1.45, 2.49], [9.02, 6.15, 8.16], [10.97, 8.23, 7.2], [5.12, 3.94, 8.79], [3.73, 1.86, 5.07], [1.6, 9.57, 5.15], [6.65, 7.93, 8.75], [2.42, 8.33, 1.5], [10.74, 7.16, 2.27], [9.94, 8.82, 4.55], [0.99, 5.73, 0.79], [4.08, 6.6, 7.71], [5.98, 10.14, 1.79], [0.17, 9.89, 2.28], [6.8, 5.49, 2.11], [1.63, 2.52, 0.96]]}}, "density": {"method": "The volume that VASP's r²SCAN+rVV10 gave after the learned potential's quench.", "known_error": "It was 4% from the measured density (root mean square) in 45 oxide glasses and dense films.", "g_per_cm3": 2.04}, "thermal_conductivity": {"method": "Calculated by the harmonic theory of Allen and Feldman, in r²SCAN+rVV10 without spin, by our plane-wave PAW DFT code. That relaxed the cell's atoms again at its volume, to 0.003 eV/Å, and found its force constants by perturbation theory, at 500 eV and Γ. They were interpolated to 4×4×4 wavevectors, with the long-ranged forces of the Born charges. A mode's diffusivity sums its couplings to the others by the heat flux, and we gave that sum's delta function a Gaussian's standard deviation of 2 meV, which is four spacings of the lower half of the modes. The modes have Bose–Einstein statistics, and the structure is frozen at every temperature. Anharmonicity, the long free paths of sound waves, any electrons' heat and a film's interfaces are left out.", "known_error": "It usually reads low, and it failed its check on films. For about 55 bulk oxide glasses at room temperature, it gave a median 0.8 of the measured value, and 0.65 to 1.1 for eight in ten. About a quarter of those were measured as diffusivities, which we multiplied by our own heat capacities. For 19 oxide and nitride films the median was 0.8 too, but that range was 0.5 to 1.6, and it predicted the changes between one laboratory's films no better than assuming none. In–Zn and In–Ga–Zn oxides read 0.45 to 0.75, and no oxide of Hf or Zr could be checked. Other temperatures are nearly unchecked, and the cold values can be much lower still, as Si₃N₄'s was at 100 K.", "at_300_k_w_per_m_k": 0.704, "along_x_y_and_z_at_300_k_w_per_m_k": [0.714, 0.75, 0.649], "by_temperature_w_per_m_k": {"100 K": 0.327, "150 K": 0.459, "200 K": 0.56, "250 K": 0.64, "300 K": 0.704, "400 K": 0.799, "500 K": 0.864, "600 K": 0.91}}, "dielectric_response": {"method": "Perturbation theory in r²SCAN+rVV10 by our DFT code, on a shifted 2×2×2 mesh, with the ions' part from the harmonic modes at Γ. One soft mode can dominate that part in a cell.", "known_error": "These weren't themselves checked against measurements. In 356 oxide cells both constants were a median 2% above those of a method in VASP, whose static constant erred by about 25% against measured oxides. That one was 1.6 to 1.8 times too high for five of nine films with much La or Zr, and only 0.4 to 0.6 of the four highest measured constants, those of Nb₂O₅, SrTa₂O₆, LaLuO₃ and a bismuth borate.", "electronic_dielectric_constant": 2.39, "static_dielectric_constant": 3.9, "mean_born_charges_e": {"B": 2.08, "N": -1.89, "O": -1.63, "Si": 3.13}}, "notes_on_the_results": {"caution": ["In this cell, as last relaxed in r²SCAN+rVV10 by our DFT code, boron has only two neighbours within 2 Å at 1 of 20 sites. The learned potential's fast quench often leaves such atoms, which a real glass needn't have. In r²SCAN+rVV10, cells with them typically have a harmonic mode at 1,800 to 2,100 cm⁻¹, which cells without them lack."]}, "run_times": ["r²SCAN+rVV10 relaxation, perturbation theory with a field and Allen–Feldman sums in our DFT code (98 atoms): 355 s on 16 vCPUs (AMD EPYC)."]}